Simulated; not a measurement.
{"formula": "Ti3AlB4", "space_group": "Pmmm", "property": "orbital make-up of the electronic states", "method": {"name": "r²SCAN, with Löwdin's projections of the states", "program": "our DFT code", "known_error": "In our tests on 61 crystals, our DFT code and VASP agreed within 0.05 eV on a centre and 1 point on a share nine times in ten, but another choice of orbitals often changes a share by 10 to 60% of itself, and typically moves a centre by 0.1 eV, or by 0.3 for an early metal's d and 0.7 for a metal's p."}, "notes": ["Our DFT code projects the states on free atoms' orbitals, made orthogonal by Löwdin's method, and our own script averages over energy, so counts and shares are approximate.", "A shell's centre is the mean energy of the middle 80% of its filled states, over all its element's atoms, and its marks are the means around their 10% and 90% points. Its count includes its share of the bonds, so a formally empty shell has one too.", "Energies are from the Fermi level, and states are counted down to −17 eV. A shell may have gaps between its marks, so its centre is a mean and needn't be a level. Weight in a distant band can pull a mark far out, and the centre too.", "Densities of states are of both spins, and are converged to about 5%, except beside narrow peaks and in dips. Those at the Fermi level are averaged over about 0.1 eV, so beside a steep edge they take in its tail.", "The rest of the states lies in shells that aren't named, such as most elements' outer s, or in no orbital, as between the atoms. Most metals' empty p shells aren't projected on, so their neighbours' counts and shares take in part of that weight."], "values": {"filled_shells": {"Ti 3d": {"electrons_per_atom": 2.9, "centre_eV": -2.76, "lower_mark_eV": -7.0, "upper_mark_eV": -0.6}, "Al 3p": {"electrons_per_atom": 2.2, "centre_eV": -3.83, "lower_mark_eV": -8.1, "upper_mark_eV": -1.9}, "B 2p": {"electrons_per_atom": 2.6, "centre_eV": -4.85, "lower_mark_eV": -9.4, "upper_mark_eV": -2.2}}, "states_at_the_fermi_level_per_eV_per_atom": 0.35, "mean_states_per_eV_per_atom_in_ranges_from_the_fermi_level": {"−1.5 to 0 eV": 0.24, "−0.3 to 0 eV": 0.24, "0 to 0.3 eV": 0.54, "0 to 1.5 eV": 0.48}, "shares_at_the_fermi_level_percent": {"Ti 3d": 77, "B 2p": 11, "Al 3p": 3, "the rest": 9}, "states_at_the_fermi_level_per_eV_per_atom_of_its_element": {"Ti 3d": 0.71, "Al 3p": 0.087, "B 2p": 0.077}}, "structure": {"cell": {"a": 3.03, "b": 3.289, "c": 8.229}, "sites": [["Ti", "1a", 0, 0, 0], ["Ti", "2s", 0.5, 0, 0.3046], ["Al", "1g", 0, 0.5, 0.5], ["B", "2r", 0, 0.5, 0.2152], ["B", "2t", 0.5, 0.5, 0.1079]], "relaxed_in": "r²SCAN", "starting_structure": "a calculated one, made by putting other elements into a structure from the Materials Project or the Crystallography Open Database and relaxing it with the learned potential PET-OMat"}, "ground_state": {"method": "r²SCAN", "program": "our DFT code", "energy_above_hull_meV_per_atom": 38, "magnetic_order": "none"}, "notes_on_the_results": {"notes": ["Within 1.5 eV of the Fermi level the density of states, per eV and atom and averaged over about 0.1 eV, is highest (0.79) at +0.40 eV. It stays above half of that from +0.03 to +0.83 eV. Within 1.5 eV of the Fermi level it is lowest (0.18) at −0.95 eV."]}, "run_times": {"this_property": ["Our DFT code, r²SCAN single point with density of states (8 atoms, 660 k-points, 3,520-point k-mesh for the density of states): 16 s on 16 vCPUs (AMD EPYC)."]}}